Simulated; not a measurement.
{"step": "Al(N(CH3)2)F* → AlF* + N(CH3)2*", "face": "RhAl(110)", "about": "Part of a network of reactions for the thermal atomic layer deposition of RhAl on itself. The slab was cut from the crystal at rev-vdW-DF2's lattice (a = 2.990 Å), and is 6.4 Å thick, with its lowest 50% of atoms held and Al and Rh outermost. In rev-vdW-DF2 it had the lowest surface energy of 8 endings of 5 low-index faces that aren't polar, each in its smallest cell, at chemical potentials midway between those of the film's equilibria with its two neighbouring solids. In rev-vdW-DF2's tests of this slab with Cl, CO and an adatom, a finer k-mesh than the energies' moved an energy of adsorption by up to 0.04 eV (2.3%), a wider cell (where the site was the same) by 0.009 eV (0.5%), and more held layers by 0.06 eV (3.7%), where the percentages are of those energies' mean size.", "method": "Plane-wave PAW DFT in our DFT code. rev-vdW-DF2 made the structures and vibrations, from starts that learned potentials proposed, and r²SCAN+rVV10, optB88-vdW and RPBE are single points on those structures. optB88-vdW is close kin to rev-vdW-DF2, so their agreement shows little, and RPBE has no dispersion, so it binds large fragments too weakly. A star marks what is adsorbed. Each fragment is alone in its cell on a clean face, where a film that grows is crowded and rough. Energies are electronic, with no zero-point energy unless they say so. The slab is Al32Rh32, with its lowest 32 atoms held, in a cell of 1.01 nm² by 22.5 Å, with a dipole correction. Its k-mesh is 2×2 shifted for structures and 3×3 for energies, which are extrapolated from a Gaussian smearing of 0.2 eV. Each energy had a search for lower electronic states. rev-vdW-DF2's also tested for a magnet, and the other methods have spin only where it found one. Wavenumbers are with the slab held still, so by the reduced mass the stretch of a bond to one of its atoms is too low, by up to about half where that atom is much the lighter. Reactants and products are each at their lowest found, and apart, from runs that aren't among those timed here. Atoms count as bonded within 1.22 times the sum of their covalent radii plus 0.1 Å, and hollows of different stacking aren't told apart.", "search": "The learned potential PET-MAD began 18 scans and 40 guesses with the bonds half made, and refined the lowest, which it also tried at 24 other places. Another learned potential climbed from 32 copies of the lowest tops. DFT tried 2 of the lowest paths, and a lower one may exist. Moves between sites and conformers are taken to be faster than the step. One calculator jumped between all these structures, which is the likely cause of any warning on its trajectory's energy.", "known_errors": ["Against 15 barriers of small molecules on Ru, Rh, Ir and NiAl, derived from measurements (three are those of functionals that match molecular beams, one of them RPBE), the mean absolute error was 0.41 eV (46% of the mean size) in rev-vdW-DF2, 0.50 (55%) in r²SCAN+rVV10, 0.35 (39%) in optB88-vdW and 0.16 (18%) in RPBE. On average rev-vdW-DF2 put the 7 from the gas 0.56 eV (77%) too low, the 5 splittings on the surface 0.29 eV (31%) too low and the 3 recombinations 0.28 eV (22%) too high. In rev-vdW-DF2, 29 differences between them of over 0.2 eV (0.87 on average) were 58% off, and 86% had the right sign. So rev-vdW-DF2 missed our pass mark (0.2 eV and 25%, with differences under 50% off and 85% right in sign). RPBE met it. Trends between faces are barely tested. No measured case had a halogen, a precursor or a large ligand, or was on Mo or a silicide.", "In all 26 whole reactions that were checked against tabulated enthalpies (of metal halides, carbonyls and RuO₄), all four methods put the way from the gaseous precursor to the film too far uphill, by a mean 1.6 to 1.9 eV a molecule (47% to 57% of the mean size). Their spread doesn't show this error, and how it's shared among the steps is unknown.", "A random 162 steps were searched again on PET-MAD alone, about three times as hard and from another seed. In rev-vdW-DF2 its top was over 0.1 eV lower (about 14% of a typical barrier) in 24, and that much higher in 11. Only 10 of the lower ones were converged saddles that lead to the products, and those were at most 0.5 eV lower.", "As a test of the program alone, VASP made r²SCAN+rVV10 single points on the same structures for 1099 steps of smaller fragments without spin. Its barriers differed from our DFT code's by a mean 0.004 eV (0.6% of their mean size), and by at most 0.03."], "outcome": "The top is a saddle that was converged on DFT's forces, with a negative curvature along its mode. DFT relaxations from its two sides gave the structures before and after it. Those could stop at 0.05 eV/Å, so either may be a shelf and no true minimum.", "top_above_the_reactants_eV": {"rev-vdW-DF2": 0.65, "r²SCAN+rVV10": 0.59, "optB88-vdW": 0.71, "RPBE": 0.8, "range": "0.21 eV, 31% of their mean size (0.12 eV without RPBE)"}, "reaction_energy_eV": {"rev-vdW-DF2": 0.43, "r²SCAN+rVV10": 0.38, "optB88-vdW": 0.52, "RPBE": 0.56, "range": "0.18 eV, 38% of their mean size (0.14 eV without RPBE)", "signs": "agree"}, "rates": {"about": "By transition-state theory, at kT/h over the highest in free energy of the top and the two sides, with no tunnelling, diffusion or count of equivalent paths. Where two fragments meet, a constant is per site, and is to be multiplied by both coverages. The adsorbate's atoms vibrate harmonically on a rigid slab, with imaginary modes and those under 50 cm⁻¹ raised to that, which understates the entropy of what is loosely bound.", "°C": [200, 300, 400], "forward": {"rev-vdW-DF2_zero_point_change_to_the_top_eV": -0.04, "rev-vdW-DF2_prefactor_over_the_top_at_300_°C_per_s": "2.7e+12", "log10_rate_constant_per_s": {"rev-vdW-DF2": [5.9, 7.0, 7.9], "r²SCAN+rVV10": [6.6, 7.6, 8.3], "optB88-vdW": [5.2, 6.5, 7.4], "RPBE": [4.4, 5.8, 6.8], "range": [2.2, 1.8, 1.5], "range_without_RPBE": [1.4, 1.1, 0.9]}}, "backward": {"rev-vdW-DF2_zero_point_change_to_the_top_eV": 0.0, "rev-vdW-DF2_prefactor_over_the_top_at_300_°C_per_s": "2.9e+12", "log10_rate_constant_per_s": {"rev-vdW-DF2": [10.1, 10.6, 10.9], "r²SCAN+rVV10": [10.2, 10.6, 10.9], "optB88-vdW": [10.4, 10.8, 11.0], "RPBE": [10.0, 10.5, 10.8], "range": [0.4, 0.3, 0.2], "range_without_RPBE": [0.3, 0.2, 0.1]}}}, "in_rev-vdW-DF2": {"apart": {"Al(N(CH3)2)F*": "Al to 2 Al and 2 Rh; N to 1 Al", "AlF*": "Al to 2 Al and 2 Rh", "N(CH3)2*": "N to 1 Al and 1 Rh"}, "along_the_path": {"before": {"eV_against_the_top_on_the_structures_mesh": -0.68, "parting_Al1–N6_Å": 1.94, "bonded": "Al to 2 Al and 2 Rh; N to 1 Al"}, "top": {"eV_against_the_top_on_the_structures_mesh": 0.0, "parting_Al1–N6_Å": 2.6, "bonded": "Al to 2 Al and 2 Rh; N to 1 Al"}, "after": {"eV_against_the_top_on_the_structures_mesh": -0.17, "parting_Al1–N6_Å": 3.33, "bonded": "Al to 2 Al and 2 Rh; N to 1 Al and 1 Rh"}}, "at_the_top": {"bonds_to_the_slab_Å": {"Al1–Rh(s)": [2.44, 2.47], "Al1–Al(s)": [2.66, 3.0], "N6–Al(s)": [1.97]}, "own_bonds_Å": {"C2–N6": 1.47, "N6–C7": 1.48, "Al1–F11": 1.67}, "bader_charge_e": 0.33, "bader_charges_e": {"Al1": 1.88, "C2": 0.29, "N6": -1.31, "C7": 0.3, "F11": -0.88}, "work_function_eV": {"clean": 5.05, "with_it": 4.86}, "d_band_centre_of_the_bonded_atoms_when_clean_eV": -1.61, "largest_move_of_a_slab_atom_Å": 0.12, "wavenumbers_cm-1": "160i 83 95 96 142 167 182 225 241 252 264 291 325 479 803 889 1005 1062 1092 1115 1186 1373 1383 1397 1422 1430 1450 2783 2893 2905 2951 2956 2970", "structure_Å": "Al1 0.00 0.00 1.83; C2 2.34 -2.39 2.64; H3 3.35 -2.66 2.98; H4 1.97 -3.22 1.99; H5 1.68 -2.32 3.52; N6 2.35 -1.11 1.90; C7 2.93 -0.09 2.79; H8 2.39 -0.08 3.75; H9 2.85 0.92 2.35; H10 4.00 -0.29 2.99; F11 -0.11 0.06 3.49; Al(s) -1.93 1.36 -0.02; Al(s) 1.65 -1.10 0.06; Rh(s) 0.67 1.33 -0.15; Rh(s) -1.00 -1.09 -0.12"}}, "run_times": ["a search for a fragment's poses with the learned potential PET-MAD (75 atoms): 428 s on 16 vCPUs (Intel Xeon).", "a search for a step's saddles with the learned potential PET-MAD (75 atoms): 661 s on 16 vCPUs (AMD EPYC).", "rev-vdW-DF2 search for a saddle and its ends in our DFT code, with the learned potential PET-MAD choosing the steps (75 atoms): 380 s on 16 vCPUs (AMD EPYC).", "rev-vdW-DF2 relaxation of a slab in our DFT code (64 atoms): 21 s on 16 vCPUs (AMD EPYC).", "rev-vdW-DF2 single point on a slab in our DFT code, with a search for lower electronic states, 3 runs (64 to 75 atoms): 12 to 192 s each on 16 vCPUs (AMD EPYC).", "r²SCAN+rVV10 single point on a slab in our DFT code, with a search for lower electronic states, 2 runs (64 to 75 atoms): 55 to 128 s each on 16 vCPUs (AMD EPYC, Intel Xeon).", "optB88-vdW single point on a slab in our DFT code, with a search for lower electronic states, 2 runs (64 to 75 atoms): 19 to 32 s each on 16 vCPUs (AMD EPYC).", "RPBE single point on a slab in our DFT code, with a search for lower electronic states, 2 runs (64 to 75 atoms): 16 to 21 s each on 16 vCPUs (AMD EPYC).", "searches for saddles and their ends with a learned potential, and not DFT (75 atoms): 16 s on one shared H100.", "rev-vdW-DF2 force constants of an adsorbate by finite differences in our DFT code, 2 runs (75 atoms): 277 to 415 s each on 16 vCPUs (AMD EPYC)."]}